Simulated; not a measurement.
{"formula": "CdZn3O4", "space_group": "P3m1", "property": "piezoelectric response", "method": {"name": "r²SCAN, from the Berry phases and stresses of strained cells, the Born charges and the vibrations at Γ, at 0 K", "program": "dft", "known_error": "In our tests of r²SCAN on three crystals like wurtzite, d₃₃ was 2 to 20% from the measured one, and a soft crystal's coefficients, or those whose electrons' and atoms' parts largely cancel, can be much further off."}, "notes": ["The coefficients are the independent ones of one domain, in Voigt's notation, with x along a and y in the plane of a and b. e is for a held strain, and d for a free crystal. Both change sign in the inverted crystal.", "The remaining notes are on the crystal's structure and ground state.", "The gap of an oxide of Zn, Cd, In or tetravalent Sn in r²SCAN is often half the real one."], "caution": "The crystal's structure or ground state is in some doubt; see the notes after the results.", "structure": {"cell": {"a": 3.299, "c": 10.877}, "sites": [["Cd", "1a", 0, 0, 0], ["Zn", "1a", 0, 0, 0.4951], ["Zn", "1b", "1/3", "2/3", 0.2587], ["Zn", "1b", "1/3", "2/3", 0.7311], ["O", "1a", 0, 0, 0.2029], ["O", "1a", 0, 0, 0.6755], ["O", "1b", "1/3", "2/3", 0.4393], ["O", "1b", "1/3", "2/3", 0.9098]], "relaxed_in": "r²SCAN", "starting_structure": "a calculated one from the Materials Project"}, "values": {"largest_longitudinal_e_C_per_m2": 1.14, "largest_longitudinal_d_pC_per_N": 12.9, "largest_shear_d_pC_per_N": 28.2, "size_of_hydrostatic_d_pC_per_N": 0.9, "largest_longitudinal_g_mV_m_per_N": 117, "largest_thickness_coupling_k2_percent": 6.0, "largest_shear_thickness_coupling_k2_percent": 16.2, "largest_clamped_film_e31f_C_per_m2": 1.26, "largest_harvesting_figure_GPa": 16.8, "e_C_per_m2": {"e15": -0.62, "e22": 0.12, "e31": -0.52, "e33": 1.14}, "d_pC_per_N": {"d15": -27.7, "d22": 2.5, "d31": -5.9, "d33": 10.9}, "elastic_constants_GPa": {"C11": 175, "C12": 109, "C13": 106, "C33": 220, "C44": 22.7, "C14": -1.5}}, "ground_state": {"method": "r²SCAN", "program": "dft", "energy_above_hull_meV_per_atom": 56, "magnetic_order": "none"}, "notes_on_the_results": {"notes": ["The longitudinal e is largest in size along c, at +1.14 C/m². Of that, −0.71 comes from the electrons with the atoms held, and +1.85 from the atoms' shifts, to which the vibration at 385 cm⁻¹ (82% O and 14% Zn, by kinetic energy) gives +1.72.", "A plate's most nearly longitudinal thickness vibration has a coupling k² of up to 6.0%, with the plate's normal along c. Along it, the static permittivity with the cell held is 10.4, and the stiffness against stretching is 220 GPa. A shear thickness vibration's k² is up to 16.2%, with the normal along a. Its motion is along (x, y, z) = (0.00, 0.09, 1.00), with an e of 0.63 C/m² in size and a stiffness at zero field of 22.6 GPa. The static permittivity along that normal is 10.4.", "In a film that its substrate holds in the plane, the transverse coefficient e₃₁,f, which is the charge on its faces for a stretch in the plane, is up to 1.26 C/m² in size, with the film's normal along (x, y, z) = (0.00, −0.93, 0.38). With that normal, e₃₁,f is +1.26 C/m² for a stretch along (x, y, z) = (0.00, 0.38, 0.93), against +0.33 for one across that. Of the +1.26, −0.77 comes from the electrons with the atoms held, and +2.03 from the atoms' shifts, to which the vibration at 360 cm⁻¹ (81% O and 19% Zn, by kinetic energy) gives +1.22. The harvesting figure e₃₁,f²/ε is up to 16.8 GPa, with the normal along (x, y, z) = (0.00, −0.92, 0.39), where the film's relative permittivity is 10.7.", "In size, the largest longitudinal d is 12.9 pC/N, along (x, y, z) = (0.00, −0.88, 0.48). The largest voltage coefficient g of a plate with electrodes on its faces, which is d over the free crystal's permittivity, both along its normal, is 117 mV m/N, along (x, y, z) = (0.00, −0.88, 0.48). The largest shear coefficient of any cut is 28.2 pC/N in size, with the field along a, and the shear in a plane that contains the field. The hydrostatic coefficient, which is the polarisation that an equal pressure on all sides gives, is 0.9 pC/N in size. For a field along the polar axis, in whichever sense gives the larger result, the least of the three principal strain coefficients is −5.9 pC/N.", "The remaining notes are on the crystal's structure and ground state.", "Another structure of this formula, one from Alexandria in space group Pmn2_1, lies 31 meV per atom below the crystal."]}, "run_times": {"this_property": ["r²SCAN DFPT Γ-point phonons, permittivity and Born charges with their ground state (8 atoms, 484 k-points, 2,800-point k-mesh for the density and further k-points of its own for the field's response): 2.8 min on 16 vCPUs (AMD EPYC).", "r²SCAN single point with Berry-phase polarisation (8 atoms, 980 k-points): 16 s on 4 vCPUs (AMD EPYC).", "r²SCAN single point with Berry-phase polarisation, 4 runs (8 atoms, 980 k-points): 11 to 16 s each on 16 vCPUs (AMD EPYC), summing to 58 s.", "Together these used 61 vCPU-minutes."]}}